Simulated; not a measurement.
{"material": "FeAl on InAlP₂(110)", "family": "semiconductors under one contact", "design": {"semiconductor": "InAlP2", "face": "(110)", "contact": "FeAl"}, "method": "Our DFT code. The contact is strained by up to 7% to fit the semiconductor's face, in up to eight orientations. For each, the learned potential PET-MAD searches where the two crystals end and how their outer atoms lie. Cells are ranked by its interface energy plus its energy for straining 1 nm of the contact. The lowest four, of those within 0.4 J/m² of the lowest, are relaxed in r²SCAN with PAW at 480 eV. Each alternates semiconductor and contact, with no vacuum and two interfaces, which are searched separately. Unless the face is polar, its barrier is the mean of the two. The electrostatic potential in the semiconductor's middle places the bulk's HSE06 band edges against r²SCAN's Fermi level, and the result is the mean over the cells. A cell's k-mesh is shifted to leave out the zone's centre and its other high-symmetry points, so that r²SCAN's narrow gap holds the Fermi level back less. VASP supplied the edges' small steps from the k-mesh to the true extrema, and the valence edge's rise by spin–orbit coupling.", "check_against_measurements": {"summary": "The calculated electron barriers were compared with 84 published values, for cleanly laid metals and a few silicides on 16 semiconductors, and their difference between two semiconductors under one contact was 0.42 eV off (root mean square), or 0.38 eV without two partly finished cases. Diamond, SiC, GaN and ZnO were then set aside, as their barriers had been 0.6 to 1.2 eV off in separate checks of changing the contact, and on the other eleven it was 0.30 eV off, against 0.58 eV for predicting none, with barriers that were 0.16 eV too low on average, and nearly 0.4 eV on ZnS, ZnTe and CdTe. The difference between two contacts on one III–V crystal was worse than predicting none, and so was that between two nitrides or other such compounds on Si or Ge. On Ge, counting a later comparison, six of the seven contacts that were calculated under 0.35 eV measure 0.49 to 0.60. The ordered alloys, InAs, GaSb, AlSb, AlP, BP, BAs, BeTe, CdSe, the polar faces of CdS, compound contacts on any of these but Si and Ge, hole barriers, interface energies and the effect of changing the face are unchecked.", "properties": {"electron barrier": {"bar": "missed, with an error in a change of 0.42 eV, against a bar of 0.40 and 1.50 for predicting no change, once two partly finished cases are counted", "least_change_taken_as_resolved": "0.45 eV"}}, "failed": {"a barrier's change between two contacts on one III–V crystal": "an error in a change of 0.22 eV, against a bar of 0.40 and 0.17 for predicting no change", "a barrier's change between two nitrides or other such compounds on Si or Ge": "an error in a change of 0.36 eV, against a bar of 0.40 and 0.26 for predicting no change"}}, "no_result": "3 of its 3 cells gave no result, as their electrons didn't reach self-consistency, their distances or energies were impossible, or their runs were lost.", "run_times": ["structure search with the learned potential PET-MAD, 3 runs (116 to 169 atoms): 689 to 1,020 s each on 16 vCPUs (AMD EPYC).", "r²SCAN relaxation in our DFT code (116 atoms): 21,235 s on 16 vCPUs (Intel Xeon).", "a step, with no result: 4,913 s on 16 vCPUs (AMD EPYC).", "r²SCAN relaxation in our DFT code, with no result, 2 runs: 6,914 to 7,842 s each on 16 vCPUs (AMD EPYC, Intel Xeon)."]}